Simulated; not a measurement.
{"formula": "Ti2FePtSb2", "space_group": "I-42d", "property": "point defect", "of": {"defect": "Pt vacancy"}, "method": {"name": "r²SCAN supercell at one k-point, searched from several starting structures in PBEsol, corrected for its size, and set against HSE06's band edges", "program": "VASP 6.6.1, with our DFT code for the band edges and the permittivity, and pydefect 0.10.1 for the correction"}, "notes": ["Charges from +2 to −4 were calculated, in a supercell of 60 atoms whose images lie 11.3 Å apart. There, at one mean-value k-point, away from Γ, VASP relaxed 16 defect structures with PBEsol, and then, with r²SCAN, the best at each charge that the defect held. A relaxation stops, often at its first step in the second functional, once it is predicted to gain under 4 meV more in the first or 8 meV in the second, and that gain is counted. One that runs out of steps may have up to 50 meV left. The size correction (after Kumagai and Oba) uses a static permittivity of 32 to 34 by axis.", "This method has missed carriers that trap themselves on low-spin Co in its oxides, so it may miss one on Fe and Pt here, and a level near a band edge may in truth be deeper."], "caution": "Some of these results are doubtful; see the notes after them.", "values": {"host_band_gap_eV": 1.59, "stable_charges": [0, -2], "further_charges_may_be_stable": true, "transition_levels": [{"charges": "0/-2", "above_valence_band_eV": 1.23, "below_conduction_band_eV": 0.37}], "formation_energy_with_fermi_level_at_valence_band_top_eV": {"0": 1.07, "-1": 2.4, "-2": 3.53}, "formation_energy_with_fermi_level_in_mid_gap_eV": 1.07, "growth_for_these_energies": {"favours_the_defect": "most", "chemical_potentials_from_elements_at_0_K_eV": {"Pt": -1.89}, "in_equilibrium_with": ["elemental Fe", "solid TiSb from the Materials Project"]}, "opposite_growth": {"chemical_potentials_from_elements_at_0_K_eV": {"Pt": -1.1}, "in_equilibrium_with": ["elemental Fe", "solid Ti₃Pt₄Sb₄ from OQMD", "solid TiPt from the Materials Project"], "adds_to_formation_energy_eV": 0.78}, "unpaired_electrons": {"0": 0, "-2": 2}}, "structure": {"cell": {"a": 6.056, "c": 11.966}, "sites": [["Ti", "8d", 0.2374, 0.25, 0.125], ["Fe", "4a", 0, 0, 0], ["Pt", "4b", 0, 0, 0.5], ["Sb", "8d", 0.769, 0.25, 0.125]], "relaxed_in": "r²SCAN", "starting_structure": "a calculated one from the Open Quantum Materials Database"}, "ground_state": {"method": "r²SCAN", "program": "our DFT code", "energy_above_hull_meV_per_atom": 0, "magnetic_order": "none"}, "notes_on_the_results": {"notes": ["Aligned by the mean electrostatic potential, HSE06's valence-band top lies 0.26 eV below r²SCAN's, and its conduction-band bottom 0.29 eV above r²SCAN's, whose gap is 1.05 eV with the supercell's settings. These values leave out spin–orbit coupling, which narrows the ground state's gap by 0.05 eV. Unless it is said below, a deep level stays put while those edges move, so its depth changes by that edge's shift.", "The level (0/−2) takes more than one electron at once, but there the charge −1 lies 0.09 eV higher, so near that a negative U isn't shown. At a charge of −2 the electron has a wide orbital made of the band's own states, so that electron's energy is counted from the conduction-band bottom, and moves with it from r²SCAN to HSE06.", "At a charge of 0, its 4 nearest Ti (at first 2.66 Å away) move about 0.1 Å inwards, and its 4 nearest Sb (at first 2.68 Å away) move about 0.15 Å inwards. At a charge of −2, with two unpaired electrons and 58% of the atoms' spin on four Ti, its 4 nearest Ti (at first 2.66 Å away) move about 0.15 Å inwards, and its 4 nearest Sb (at first 2.68 Å away) move about 0.1 Å inwards.", "The following capture's numbers are only for information, and aren't settled, since a carrier has a wide orbital, which so small a cell confines. At a charge of −2 the defect can capture a hole from the valence-band top, which frees 1.13 eV. The atoms then move, by 0.9 amu^½ Å in mass-weighted distance, and give 0.04 eV to phonons, so the emission peaks at 1.09 eV. They relax too little within the cell for the phonons' energy to be told from noise, but by a classical estimate the band is 0.11 eV wide at half its height at 300 K. As it came, that energy is 28 meV, for a Huang–Rhys factor of 1.5, which is only for information. The two states' parabolas cross 7.1 eV up, which is the classical barrier to capture without light. Any error in HSE06's gap passes into these energies. This capture is at the level (−1/−2), 1.13 eV above the valence-band top and 0.46 eV below the conduction-band bottom. That isn't among the levels above, since the state at a charge of −1 misses being stable by 0.09 eV where it comes nearest. In that state, with one unpaired electron and 59% of the atoms' spin on four Ti and one Fe, its 4 nearest Ti (at first 2.66 Å away) move about 0.15 Å inwards, and its 4 nearest Sb (at first 2.68 Å away) move about 0.1 Å inwards.", "These numbers aren't settled, and are only for information. With the Fermi level at the valence-band top, the formation energy came out at 5.36 eV at a charge of −3 and 6.97 eV at −4.", "Each charge's spin was chosen at a k-point that splits degenerate levels, and in PBEsol unless another came close there, so a higher one may be the true one. HSE06 may make the gap of a non-magnetic compound of Fe far too wide, as it does pyrite's by over 1 eV, so levels may lie nearer one edge or both than is given. The edges' error also passes into the formation energies of charged states, and of those with a shallow or localised carrier.", "The remaining notes are on the crystal's structure and ground state.", "Without spin–orbit coupling, a narrow gap in r²SCAN of a compound of Sb, Te, Hg or Tl can be too wide as well as too narrow."], "on_the_method": {"known_error": "This sort of defect wasn't checked systematically, but donors' levels deeper than 0.1 eV were 0.4 eV from measured ones on average, and anion vacancies' 0.6 eV; formation energies were 0.5 eV off for Schottky and Frenkel pairs, nearly all in halides, and a like calculation of neutral oxygen vacancies was 0.8 eV off."}}, "run_times": {"this_property": ["Our DFT code, r²SCAN single point (12 atoms, 75 k-points): 9 s on 4 vCPUs (AMD EPYC).", "Our DFT code, HSE06 single point with band energies (12 atoms, 75 k-points, bands at 4 k-points): 1.8 min on 16 vCPUs (AMD EPYC).", "Our DFT code, r²SCAN single point with band energies (12 atoms, 5×5×5 k-mesh, bands at 4 k-points): 9 s on 4 vCPUs (AMD EPYC).", "Our DFT code, r²SCAN DFPT Γ-point phonons, permittivity and Born charges with their ground state (12 atoms, 5×5×5 k-mesh, further k-points of its own for the field's response): 55 s on 16 vCPUs (AMD EPYC).", "pydefect, finite-size charge corrections, 21 runs: 2 to 3 s each on 4 vCPUs, summing to 47 s.", "Its runs, timed or not, include those on the perfect crystal, and any on an element, but not those behind its hull of competing phases."]}}